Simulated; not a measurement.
{"formula": "Nb6IrSb", "space_group": "Pm-3", "property": "Mössbauer parameters", "of": {"nucleus": "121Sb"}, "method": {"name": "r²SCAN", "program": "dft", "known_error": "In our tests its isomer shifts missed 16 measured ones by 0.5 mm/s on average, and its quadrupole couplings missed 83 measured ones of various elements, three of them Sb's, by 10% in the median."}, "notes": ["The parameters are for atoms at rest. Velocities are for the γ ray of 37.13 keV.", "The isomer shift is against InSb, from the density at the nucleus by a straight line that is fitted to the measured shifts of 16 sites. In our tests that line put InSb itself at +0.47 mm/s, and not at zero. How well it ranks similar crystals hasn't been tested.", "The values leave out spin–orbit coupling."], "structure": {"cell": {"a": 5.216}, "sites": [["Nb", "6f", 0.2444, 0, 0.5], ["Ir", "1a", 0, 0, 0], ["Sb", "1b", 0.5, 0.5, 0.5]], "relaxed_in": "r²SCAN", "starting_structure": "a calculated one from the Open Quantum Materials Database"}, "values": {"sites": {"Sb": {"isomer_shift_mm_per_s": 3.09, "quadrupole_coupling_mm_per_s": 0}}}, "ground_state": {"method": "r²SCAN", "program": "dft", "energy_above_hull_meV_per_atom": 93, "magnetic_order": "none"}, "notes_on_the_results": {"notes": ["By Löwdin's projections, Sb's valence shell holds 1.35 s and 3.45 p electrons. These counts move charge from anions to cations, so they compare only between sites with like neighbours, and to about 0.03 electron. In a few test crystals an s electron was worth about −19 mm/s of shift, and a p electron +1."]}, "run_times": {"this_property": ["r²SCAN single point with electric field gradients (8 atoms, 2,662 k-points): 10 s on 16 vCPUs (AMD EPYC).", "r²SCAN single point with electric field gradients (8 atoms, 1,372 k-points): 11 s on 4 vCPUs (AMD EPYC).", "r²SCAN single point (8 atoms, 686 k-points): 14 s on 4 vCPUs (Intel Xeon).", "Together these used 4.3 vCPU-minutes."]}}